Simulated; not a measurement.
{"formula": "Pb8Y6OF32", "space_group": "R-3", "property": "band gap", "method": {"name": "HSE06, without phonons or spin–orbit coupling, but for the values that name the coupling", "program": "dft", "known_error": "In our tests on ten halides of Tl or Pb, HSE06 without spin–orbit coupling missed the measured gap by 0.3 eV on average, either way."}, "notes": ["The change that spin–orbit coupling makes to the gap is from HSE06 made self-consistent with it.", "HSE06's band edges weren't searched for again with the coupling, so its gap with that may really be narrower.", "In our tests on five halides of Tl or Pb, HSE06's gap with the coupling was 0.4 to 1.0 eV narrower than the measured one."], "caution": "The crystal's structure or ground state is in some doubt; see the notes after the results.", "structure": {"cell": {"a": 10.935, "c": 19.938}, "sites": [["Pb", "6c", 0, 0, 0.2665], ["Pb", "18f", 0.0383, 0.2124, 0.9213], ["Y", "18f", 0.0588, 0.2541, 0.4135], ["O", "3a", 0, 0, 0], ["F", "6c", 0, 0, 0.1421], ["F", "18f", 0.047, 0.5777, 0.1667], ["F", "18f", 0.0419, 0.257, 0.0433], ["F", "18f", 0.0367, 0.158, 0.6132], ["F", "18f", 0.0362, 0.2313, 0.7795], ["F", "18f", 0.0574, 0.2543, 0.2974]], "relaxed_in": "r²SCAN", "starting_structure": "a measured one from the Crystallography Open Database"}, "values": {"band_gap_eV": 5.62, "gap_type": "direct", "valence_top_at": "Γ", "conduction_bottom_at": "Γ", "least_direct_gap_eV": 5.62, "band_gap_with_spin_orbit_eV": 5.03, "gap_type_with_spin_orbit": "indirect", "least_direct_gap_with_spin_orbit_eV": 5.06}, "ground_state": {"method": "r²SCAN", "program": "dft", "energy_above_hull_meV_per_atom": 22, "band_gap_eV": 4.74, "band_gap_with_spin_orbit_eV": 4.14, "magnetic_order": "none"}, "notes_on_the_results": {"notes": ["The remaining notes are on the crystal's structure and ground state.", "The ground state's band edges weren't searched for again with spin–orbit coupling, so its gap with that may be too wide."]}, "run_times": {"this_property": ["HSE06 single point with band energies, 2 runs (47 atoms, 9 k-points): 57 s (bands at 1 k-point) and 64 s (bands at 3 k-points) on 16 vCPUs (Intel Xeon).", "HSE06+SOC single point with band energies (47 atoms, 9 k-points, bands at 1 k-point): 4.4 min on 32 vCPUs (Intel Xeon).", "Together these used 2.9 vCPU-hours."]}}